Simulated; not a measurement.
{"formula": "CaLaNi", "space_group": "Cmcm", "property": "Bader charges", "method": {"name": "r²SCAN, with Bader's analysis of the density", "program": "our DFT code", "known_error": "In our tests on over 100 crystals, our DFT code's and VASP's mean charges of an element differed by 0.01 e in the median, and by about 0.3 e at most, in perchlorates, where our DFT code's match a calculation with all the electrons."}, "notes": ["A Bader charge is not an oxidation state: in a salt it's usually smaller, and in an alloy it also counts how the atoms share the space.", "Our own script averages the atoms' charges, and gives any maximum of the density on a bond between two like atoms of a non-metal or metalloid to those atoms.", "Electrons between the atoms, as in an electride, count as an atom's unless the density has a maximum there."], "structure": {"cell": {"a": 3.889, "b": 22.058, "c": 4.125}, "sites": [["Ca", "4c", 0, 0.189, 0.25], ["La", "4c", 0, 0.4321, 0.25], ["Ni", "4c", 0, 0.0378, 0.25]], "relaxed_in": "r²SCAN", "starting_structure": "a calculated one from the Alexandria database"}, "values": {"mean_charges_e": {"Ca": 0.86, "La": 0.4, "Ni": -1.26}, "mean_basin_volumes_Å3": {"Ca": 26.0, "La": 38.7, "Ni": 23.7}}, "ground_state": {"method": "r²SCAN", "program": "our DFT code", "energy_above_hull_meV_per_atom": 1, "magnetic_order": "none"}, "run_times": {"this_property": ["Our DFT code, r²SCAN single point with Bader charges (6 atoms, 560 k-points): 29 s on 4 vCPUs (AMD EPYC)."]}}